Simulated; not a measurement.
{"formula": "Sr6N3Br2Cl", "space_group": "P-3m1", "property": "refractive index and optical absorption", "method": {"name": "r²SCAN by independent particles, moved to HSE06's gap, without excitons, local fields, phonons or spin–orbit coupling", "program": "dft", "known_error": "In our tests on 54 crystals with direct gaps over 1.2 eV, it missed the refractive index measured below the gap by 3% on average, while Abbe numbers were about a quarter too high, and absorption near the edge was often only half the measured."}, "notes": ["The onsets share the error of HSE06's gap. In our tests on 150 semiconductors to which it gave 1 to 4 eV, HSE06 missed the measured gap by 0.3 eV on average, and was up to about 1 eV too narrow in ionic ones.", "The remaining notes are on the crystal's structure and ground state.", "The gap in r²SCAN is typically 20 to 30% too narrow, by our tests."], "values": {"refractive_index_at_long_wavelengths": 2.08, "electronic_permittivity": 4.34, "refractive_index_at_589_nm": 2.19, "refractive_index_at_589_nm_by_polarisation": {"across c": 2.19, "along c": 2.2}, "birefringence_at_long_wavelengths": 0.018, "birefringence_at_589_nm": 0.018, "abbe_number": 11, "onset_of_direct_absorption_at_1_per_μm_eV": 2.95, "onset_above_band_gap_eV": 0.02, "onset_of_direct_absorption_at_10_per_μm_eV": 3.66, "direct_absorption_at_589_nm_per_μm": 0, "efficiency_of_an_ideal_solar_cell_0.5_μm_thick_by_direct_absorption_percent": 5.1}, "structure": {"cell": {"a": 3.918, "c": 21.691}, "sites": [["Sr", "2c", 0, 0, 0.2771], ["Sr", "2d", "1/3", "2/3", 0.0615], ["Sr", "2d", "1/3", "2/3", 0.5999], ["N", "1a", 0, 0, 0], ["N", "2d", "1/3", "2/3", 0.3386], ["Br", "2d", "1/3", "2/3", 0.8307], ["Cl", "1b", 0, 0, 0.5]], "relaxed_in": "r²SCAN", "starting_structure": "a guess, made by putting other elements into another crystal's structure, and relaxing or resizing it with learned potentials"}, "ground_state": {"method": "r²SCAN", "program": "dft", "energy_above_hull_meV_per_atom": 0, "magnetic_order": "none"}, "notes_on_the_results": {"notes": ["Every transition is moved up by 0.68 eV, which makes the least direct gap 2.94 eV, as in HSE06. That is also its band gap, to within 0.02 eV.", "The transition across r²SCAN's least direct gap, at M, is weak: its Kane energy 2|p|²/m is 0.51 eV, as a mean over polarisations (0.54 across c and 0.46 along c). That is summed over the 6 transitions within about 0.03 eV of the lowest. No transition at that point up to 3.0 eV higher has a mean Kane energy of 1 eV.", "The polarisations' onsets lie close together: their spread, from where one reaches 1 per μm to where all do, is 0.01 eV.", "Up to 10 eV, the mean ε₂, smoothed by 0.1 eV, has peaks of 4.7 at 4.9 eV, 3.5 at 6.4 eV, 4.2 at 8.4 eV and 5.3 at 9.7 eV.", "Sunlight (AM1.5G) offers 2.2 mA/cm² above the band gap of 2.93 eV, of which a film 500 nm thick on a mirror, with no reflection at its front, absorbs 2.1. With only the radiative loss of a perfect absorber with that gap, a film's efficiency would be 5.1%."]}, "run_times": {"this_property": ["HSE06 single point with band energies (12 atoms, 36 k-points, bands at 3 k-points): 24 s on 16 vCPUs (Intel Xeon).", "r²SCAN single point with independent-particle optics (12 atoms, 98 k-points, 132 bands, k·p interpolation between the k-points): 71 s on 4 vCPUs (Intel Xeon).", "r²SCAN single point with independent-particle optics (12 atoms, 98 k-points, 1 k-point for the optics, 51 empty bands): 22 s on 4 vCPUs (Intel Xeon).", "Together these used 13 vCPU-minutes."]}}